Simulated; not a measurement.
{"formula": "C7H7ClN2O3", "space_group": "C2/c", "property": "relaxed structure and formation energy", "method": {"name": "r²SCAN+rVV10", "program": "dft", "known_error": "On molecular and organic crystals with hydrogen in our tests, none with a Hubbard U, it put 14 formation energies 0.1 eV per atom below their measured enthalpies, and made volumes 5% too small, on average. Its competing phases and elements may have used any of our builds. Put on one zero, their energies agreed within 0.13 meV per atom in nine of ten, but about one magnetic run in fifty ended in another state."}, "notes": ["The hull is built from a list of measured and predicted phases of these elements, in the same method. Most of those were relaxed by a learned potential and then loosely by DFT, which in a few left the potential's cell as it was.", "The formation energy leaves out zero-point energy, which matters with so much hydrogen.", "The cohesive energy is relative to free atoms, and not to free molecules.", "An organic compound can lie far above the hull and still keep, since its bonds change only over high barriers.", "The groups are judged by their atoms' distances, and leave out bonds to metals.", "A label such as C1 counts that element's sites, in the structure's order.", "The formation energy is relative to graphite, H₂ molecules, O₂ molecules, N₂ molecules and Cl₂ molecules.", "Our list of phases has no other structure of this formula, so none was compared.", "In a crystal of molecules, the gap in r²SCAN+rVV10 was typically 35 to 45% narrower than by G₀W₀ in our tests."], "values": {"formation_energy_eV_per_atom": -0.321, "energy_above_hull_meV_per_atom": 307, "cohesive_energy_eV_per_atom": 4.81, "band_gap_eV": 2.12, "gap_is_direct": true, "least_direct_gap_eV": 2.12, "density_g_per_cm3": 1.6, "volume_Å3_per_atom": 10.53, "magnetic_order": "none", "covalent_groups_of_non_metals_per_formula_unit": {"C7H5N2O2": 1, "H2O": 1}, "dimensions_of_bonding": 0, "is_polar": false, "nearest_neighbours_Å": {"H–O": 0.98, "C–H": 1.08, "N–N": 1.1, "C–O": 1.22, "C–N": 1.37, "C–C": 1.38, "H–Cl": 1.92}, "neighbours": {"C1, C3, C5 and C7": "1 H at 1.08 to 1.09 Å and 2 C at 1.38 to 1.40 Å (C–C–C 117 to 121°)", "C2": "2 O at 1.22 and 1.32 Å (126° apart) and 1 C at 1.48 Å", "C4": "3 C (1 at 1.38, 1 at 1.40 and 1 at 1.48 Å)", "C6": "1 N at 1.37 Å and 2 C at 1.40 Å", "H1": "1 O at 1.02 Å, facing 1 Cl at 1.92 Å (O–H···Cl 176°)", "H2, H3, H4 and H5": "1 C at 1.08 to 1.09 Å", "H6": "1 O at 0.98 Å, facing 1 O at 1.80 Å (O–H···O 175°)", "H7": "1 O at 0.98 Å, facing 1 Cl at 2.16 Å (O–H···Cl 166°)", "O1": "1 H at 1.02 Å and 1 C at 1.32 Å", "O2": "1 C at 1.22 Å", "O3": "2 H at 0.98 Å (106° apart)", "N1": "1 N at 1.10 Å and 1 C at 1.37 Å (N–N–C 169°)", "N2": "1 N at 1.10 Å", "Cl1": "2 H at 2.16 Å (180° apart)", "Cl2": "2 H at 1.92 Å (89° apart)"}, "lowest_mixture_of_other_formulas": [{"formula": "NH4Cl", "space_group": "P-43m", "share_of_atoms": 0.3, "formation_energy_eV_per_atom": -0.706, "structure_is_from": "the Materials Project"}, {"formula": "C", "share_of_atoms": 0.275}, {"formula": "NH4HCO3", "space_group": "Pccn", "share_of_atoms": 0.25, "formation_energy_eV_per_atom": -0.965, "structure_is_from": "the Materials Project"}, {"formula": "C3H3O3N3", "space_group": "C2/c", "share_of_atoms": 0.1, "formation_energy_eV_per_atom": -0.711, "structure_is_from": "the Materials Project"}, {"formula": "CO2", "space_group": "Pa-3", "share_of_atoms": 0.075, "formation_energy_eV_per_atom": -1.384, "structure_is_from": "the Materials Project"}], "energy_above_that_mixture_meV_per_atom": 307}, "structure": {"cell": {"a": 25.11, "b": 4.912, "c": 14.545, "beta": 110.14}, "sites": [["C", "8f", 0.0708, 0.0586, 0.062], ["C", "8f", 0.0736, 0.2709, 0.9056], ["C", "8f", 0.0914, 0.1309, 0.6374], ["C", "8f", 0.091, 0.064, 0.9847], ["C", "8f", 0.1329, 0.3176, 0.6369], ["C", "8f", 0.1323, 0.1301, 0.486], ["C", "8f", 0.154, 0.3213, 0.5605], ["H", "8f", 0.0194, 0.4504, 0.3487], ["H", "8f", 0.0391, 0.2063, 0.0637], ["H", "8f", 0.0747, 0.1308, 0.6968], ["H", "8f", 0.1494, 0.4632, 0.6957], ["H", "8f", 0.1857, 0.4666, 0.5562], ["H", "8f", 0.2434, 0.0314, 0.2345], ["H", "8f", 0.2441, 0.1992, 0.144], ["O", "8f", 0.0289, 0.4126, 0.9043], ["O", "8f", 0.1008, 0.3056, 0.8515], ["O", "8f", 0.2345, 0.211, 0.2034], ["N", "8f", 0.1517, 0.1509, 0.4087], ["N", "8f", 0.17, 0.2058, 0.3522], ["Cl", "4c", 0.25, 0.25, 0], ["Cl", "4e", 0, 0.1721, 0.25]], "relaxed_in": "r²SCAN+rVV10", "before_relaxation": {"source": "a measured one from the Crystallography Open Database", "space_group": "C2/c", "cell": {"a": 25.62, "b": 4.964, "c": 14.9, "beta": 107.15}, "sites": [["C", "8f", 0.0703, 0.0625, 0.0548], ["C", "8f", 0.0753, 0.2597, 0.9014], ["C", "8f", 0.0892, 0.116, 0.6293], ["C", "8f", 0.0916, 0.0612, 0.9801], ["C", "8f", 0.13, 0.2994, 0.6303], ["C", "8f", 0.1323, 0.13, 0.4842], ["C", "8f", 0.1519, 0.3093, 0.5566], ["H", "8f", 0.0223, 0.471, 0.3491], ["H", "8f", 0.0452, 0.191, 0.055], ["H", "8f", 0.076, 0.124, 0.677], ["H", "8f", 0.1443, 0.41, 0.6875], ["H", "8f", 0.1741, 0.419, 0.5569], ["H", "8f", 0.2462, 0.091, 0.2276], ["H", "8f", 0.249, 0.217, 0.151], ["O", "8f", 0.0315, 0.3965, 0.9009], ["O", "8f", 0.1023, 0.291, 0.8479], ["O", "8f", 0.2386, 0.231, 0.2043], ["N", "8f", 0.1537, 0.1568, 0.408], ["N", "8f", 0.1721, 0.2003, 0.3527], ["Cl", "4c", 0.25, 0.25, 0], ["Cl", "4e", 0, 0.1982, 0.25]]}}, "measured": ["Measured at an unlisted temperature: a = 25.620 Å, b = 4.964 Å, c = 14.900 Å and β = 107.15° (Horan et al., Acta Crystallographica C, 1993; COD 2001868). The relaxed volume is 7.0% smaller. In the measured cell, the relaxed fractional coordinates put every atom but H within 0.15 Å of its measured place, and every H within 0.39 Å. A measured place of H is often rough, above all where it was found with X-rays, which hardly see H and put it too near the atom that it is bonded to."], "notes_on_the_results": {"notes": ["DFT reaches this structure both by itself and after a learned potential has taken the relaxation's first steps. No distortion of lower symmetry was looked for, except any that an order of spins or orbitals brings, so the crystal may be unstable against one.", "Its volume ends 7% smaller than in the measured structure from which it began. The calculation leaves out thermal and zero-point expansion.", "The strongest bonds, judged by their lengths, form separate C₇H₅O₂N₂ and H₂O groups and single Cl atoms, and the shortest contact between those is H–O at 1.80 Å. That joins two of one kind of part, and not parts of different kinds. Between atoms other than H it is O–O at 2.78 Å.", "No moments survive from a start with parallel spins.", "The band gap is direct, at a point near k = (0, 0.48, 0). The valence bands are as high at the zone-boundary point k = (1, 0, 0), to within 0.01 eV. The conduction bands are as low at the zone-boundary point k = (0.5, 0.5, 0), to within 0.01 eV. Here k is in the reciprocal axes of the conventional cell."]}, "run_times": {"relaxation_and_ground_state": ["The learned potential PET-MAD, first guess at the structure, which DFT may not use (80 atoms): 47 s on 4 vCPUs (AMD EPYC).", "r²SCAN+rVV10 single point, 2 runs (80 atoms, 15 k-points, spin-polarised): 27 to 29 s each on 16 vCPUs (Intel Xeon).", "r²SCAN+rVV10 relaxation, 4 runs (80 atoms): from 21 s (10 k-points, 7 steps) to 41 s (10 k-points, 10 steps) on 16 vCPUs (Intel Xeon), summing to 2.1 min.", "r²SCAN+rVV10 single point with band energies, 2 runs (80 atoms, 15 k-points): 24 s (bands at 59 k-points) and 34 s (bands at 53 k-points) on 16 vCPUs.", "Together these used 67 vCPU-minutes."]}}